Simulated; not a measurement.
{"formula": "Y3Ir2Si4", "space_group": "C2/m", "property": "orbital make-up of the electronic states", "method": {"name": "r²SCAN, with Löwdin's projections of the states", "program": "our DFT code", "known_error": "In our tests on 61 crystals, our DFT code and VASP agreed within 0.05 eV on a centre and 1 point on a share nine times in ten, but another choice of orbitals often changes a share by 10 to 60% of itself, and typically moves a centre by 0.1 eV, or by 0.3 for an early metal's d and 0.7 for a metal's p."}, "notes": ["Our DFT code projects the states on free atoms' orbitals, made orthogonal by Löwdin's method, and our own script averages over energy, so counts and shares are approximate.", "A shell's centre is the mean energy of the middle 80% of its filled states, over all its element's atoms, and its marks are the means around their 10% and 90% points. Its count includes its share of the bonds, so a formally empty shell has one too.", "Energies are from the Fermi level, and states are counted down to −12 eV, or −17 for Y 4d and Si 3p. A shell may have gaps between its marks, so its centre is a mean and needn't be a level. Weight in a distant band can pull a mark far out, and the centre too.", "Densities of states are of both spins, and are converged to about 5%, except beside narrow peaks and in dips. Those at the Fermi level are averaged over about 0.1 eV, so beside a steep edge they take in its tail.", "The rest of the states lies in shells that aren't named, such as most elements' outer s, or in no orbital, as between the atoms. Most metals' empty p shells aren't projected on, so their neighbours' counts and shares take in part of that weight.", "The d shell of Y is wide enough to take in part of the neighbours' states, so its weight in the filled states and at the Fermi level can be too high.", "These states are calculated without spin–orbit coupling, which would split Ir 5d."], "values": {"filled_shells": {"Y 4d": {"electrons_per_atom": 2.0, "centre_eV": -2.67, "lower_mark_eV": -7.4, "upper_mark_eV": -0.4}, "Ir 5d": {"electrons_per_atom": 8.2, "centre_eV": -3.02, "lower_mark_eV": -5.0, "upper_mark_eV": -1.2}, "Si 3p": {"electrons_per_atom": 3.0, "centre_eV": -3.46, "lower_mark_eV": -6.7, "upper_mark_eV": -0.8}}, "states_at_the_fermi_level_per_eV_per_atom": 0.55, "mean_states_per_eV_per_atom_in_ranges_from_the_fermi_level": {"−1.5 to 0 eV": 0.57, "−0.3 to 0 eV": 0.46, "0 to 0.3 eV": 0.55, "0 to 1.5 eV": 0.41}, "shares_at_the_fermi_level_percent": {"Y 4d": 46, "Si 3p": 25, "Ir 5d": 17, "the rest": 12}, "states_at_the_fermi_level_per_eV_per_atom_of_its_element": {"Y 4d": 0.75, "Ir 5d": 0.43, "Si 3p": 0.31}}, "structure": {"cell": {"a": 10.99, "b": 3.971, "c": 8.259, "beta": 100.99}, "sites": [["Y", "2a", 0, 0, 0], ["Y", "4i", 0.3323, 0, 0.3412], ["Ir", "4i", 0.3921, 0, 0.7238], ["Si", "4i", 0.0507, 0, 0.3847], ["Si", "4i", 0.2782, 0, 0.935]], "relaxed_in": "r²SCAN", "starting_structure": "a calculated one from the Alexandria database"}, "ground_state": {"method": "r²SCAN", "program": "our DFT code", "energy_above_hull_meV_per_atom": 46, "magnetic_order": "none"}, "notes_on_the_results": {"notes": ["Within 1.5 eV of the Fermi level the density of states, per eV and atom and averaged over about 0.1 eV, is highest (0.70) at −0.90 eV. Within 1.5 eV of the Fermi level it is lowest (0.27) at +1.00 eV.", "The remaining notes are on the crystal's structure and ground state.", "Another structure of this formula, one from Alexandria in space group C2/m too but with its atoms arranged differently, lies 7 meV per atom below the crystal."]}, "run_times": {"this_property": ["Our DFT code, r²SCAN single point with density of states (9 atoms, 500 k-points, 2,592-point k-mesh for the density of states): 64 s on 16 vCPUs (Intel Xeon)."]}}